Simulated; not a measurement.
{"material": "amorphous SiO₂/largely crystalline HfO₂ with an oxide layer of 75% Lu and 25% Rb", "family": "dipole layers between amorphous silica and largely crystalline hafnia", "design": {"dopant": "Rb", "codopant": "Lu", "share": 75}, "added_cations_1e14_per_cm2": {"Lu": 5.44, "Rb": 1.81}, "method": "Learned potentials made this structure. NEP89 quenched the two films, and PET-MAD relaxed them, and then, with every mass set to 25 u, melted the middle of the stack at 5000 K, held it at 3200 K for 4.5 ps, cooled it to 1400 K in 9 ps and then to 100 K, and relaxed it. r²SCAN at 500 eV (PAW, Γ point, dipole correction) then relaxed it for up to 12 steps, towards 0.12 eV/Å. Atoms tagged 0 stayed where the potentials put them, and those tagged 2 moved as one body. The undoped stacks' and crystalline oxides' values were calculated beforehand in the DFT code, with the same PAW files. A threshold shift is the vacuum step of a blank, which is the same stack with a layer of HfO₂, less this stack's.", "check_against_measurements": "This method missed its check: for six elements, differences between mean shifts were 0.32 V off, where 0.25 was allowed and predicting no change gives 0.44. That supports a large change's direction, and not its size. The other quantities are unchecked. No measured shift was compared for Lu. No measured shift was compared for Rb.", "limits": "There is no silicon channel, gate metal or fixed charge, and the layer was put at the interface by hand. The potentials have no explicit long-range electrostatics. PET-MAD's energies favour large dipoles more than r²SCAN's do, so it probably exaggerates differences between layers. The slab's free faces can set its gap. The melt's height is fixed by an assumed volume for each oxide, which the added thickness mostly repeats.", "note": "This is one small glass. Its step scatters from glass to glass by 0.6 to 1.2 V, depending on the layer, so only the mean of many is a prediction. A state's shares are as the DFT code divides it among the atoms, and another division would give other shares.", "zero_of_the_shifts": "The blank only adds HfO₂ to HfO₂, which should shift nothing, yet its vacuum step lies 0.26 ± 0.05 V from that of the stack with no layer, for an unknown cause. So the zero of these shifts is unsure by about that much, and those from the blank were mostly more negative than the measured ones.", "threshold_shift_of_all_cells_V": {"mean": -0.663, "standard_error": 0.092, "cells": 127, "mean_from_the_stack_with_no_layer": -0.401}, "r2SCAN": {"vacuum_step_hafnia_less_silica_eV": -0.264, "slab_gap_eV": 4.331, "highest_filled_state_shares": {"O": 0.94, "Si": 0.01, "Hf": 0.02, "Lu": 0.03, "Rb": 0.0}, "lowest_empty_state_shares": {"O": 0.41, "Si": 0.0, "Hf": 0.58, "Lu": 0.0, "Rb": 0.0}, "threshold_shift_V": -1.513, "largest_force_left_eV_per_angstrom": 0.19, "dopants": {"Lu": {"effective_coordination_number": 4.89, "oxygen_bond_angstrom": 2.201, "share_of_its_oxygens_on_Si": 0.55, "share_of_its_oxygens_on_Hf": 0.59}, "Rb": {"effective_coordination_number": 6.07, "oxygen_bond_angstrom": 2.928, "share_of_its_oxygens_on_Si": 0.8, "share_of_its_oxygens_on_Hf": 0.2}}, "Si_O_Si_bridges": 40, "oxygens_on_one_Si": 16, "O_O_bonds": 0}, "structure_from_the_learned_potentials": {"cell_angstrom": [10.5, 10.5, 30.0], "elements": "O O Si O Si Si Si O O O O Si O O O O O O O Si O Si O Si O Si Si O O Si O Si O O O O O Si O O Si O Si Si O O Si O O O O Si Si O O O Si O Si O O O O O O O O Si O Si Si O O O O O Hf O O Hf Hf Hf O O Hf O O O O O Hf O O Hf Hf Hf Hf O O O O O Hf O Hf O O O Hf O O O O O O O Hf Hf Hf Hf Hf O Hf Hf O O O O O O Hf O O Hf O O O Hf O O Hf O O O O Lu Lu O O Lu O O O Lu Lu Rb O Lu O O Rb O", "tags": "101011100100100101101010100100100100001110111010000001001110011101100010112121111111211222211212121111211221211222221111112121111111211112211111111111111111111111", "positions_angstrom": [[3.53, 1.329, 10.211], [4.858, 1.587, 7.847], [5.11, 7.004, 9.679], [4.294, 5.002, 6.925], [0.905, 3.857, 11.789], [3.344, 1.954, 11.751], [2.651, 6.246, 16.886], [9.667, 4.363, 6.33], [8.791, 8.791, 8.473], [1.77, 2.452, 11.794], [9.619, 6.216, 7.993], [8.195, 3.984, 6.95], [4.719, 6.298, 11.037], [8.882, 0.385, 5.378], [7.023, 5.058, 6.594], [10.304, 3.784, 10.524], [2.601, 3.229, 6.114], [3.5, 0.543, 12.589], [7.937, 2.623, 10.838], [2.325, 1.642, 6.215], [5.692, 2.911, 16.747], [7.65, 1.052, 6.224], [3.052, 7.593, 16.049], [9.894, 7.629, 8.729], [6.004, 2.507, 14.186], [5.708, 5.776, 7.182], [1.197, 8.036, 6.454], [9.445, 6.322, 12.728], [0.794, 8.129, 8.051], [0.125, 5.529, 6.899], [5.968, 8.38, 9.826], [8.999, 10.402, 8.479], [2.305, 1.253, 7.818], [3.922, 5.976, 17.896], [0.942, 1.291, 5.472], [7.701, 0.554, 7.776], [5.988, 5.991, 8.77], [3.509, 1.893, 8.724], [7.1, 0.018, 10.872], [7.761, 7.943, 11.612], [3.981, 9.497, 12.857], [0.524, 9.231, 5.601], [6.593, 9.015, 11.159], [5.469, 1.824, 15.564], [1.823, 5.151, 11.749], [8.339, 3.732, 8.547], [9.384, 4.98, 13.704], [3.242, 3.494, 8.734], [4.696, 9.592, 7.29], [5.389, 7.23, 6.52], [7.774, 2.646, 6.171], [4.857, 0.524, 6.589], [4.173, 8.086, 7.198], [8.164, 5.334, 10.686], [3.883, 7.493, 8.692], [3.593, 0.827, 5.606], [8.725, 3.874, 10.125], [5.458, 9.154, 12.266], [8.787, 6.719, 11.316], [1.544, 5.079, 7.559], [6.196, 0.616, 5.691], [8.856, 0.924, 12.653], [4.339, 3.145, 12.054], [9.948, 7.351, 10.325], [0.556, 6.672, 5.833], [9.36, 0.516, 9.951], [2.878, 8.443, 12.307], [10.387, 0.167, 5.958], [2.803, 8.039, 6.337], [2.924, 4.26, 7.329], [8.33, 1.047, 11.159], [10.269, 0.291, 7.569], [7.57, 6.282, 20.139], [8.42, 0.895, 21.876], [6.04, 4.45, 22.798], [4.985, 2.73, 21.282], [1.765, 6.196, 23.775], [4.982, 6.1, 21.082], [10.135, 3.054, 19.832], [1.56, 6.396, 19.93], [8.319, 6.465, 16.558], [4.68, 9.479, 18.931], [5.187, 9.159, 16.946], [8.388, 7.915, 21.863], [9.45, 0.947, 23.552], [0.016, 10.374, 18.53], [7.659, 2.485, 20.236], [6.038, 0.949, 22.805], [8.236, 2.697, 23.899], [3.095, 7.948, 23.736], [6.928, 6.202, 22.18], [2.471, 4.468, 20.099], [3.111, 8.081, 19.992], [1.765, 9.693, 23.778], [3.983, 7.955, 21.886], [6.928, 2.698, 22.18], [1.609, 2.578, 19.846], [8.234, 6.191, 23.895], [8.737, 7.912, 17.845], [0.469, 8.225, 20.232], [9.141, 0.003, 15.696], [6.428, 6.1, 16.949], [9.452, 4.448, 23.54], [9.67, 5.59, 15.191], [6.625, 2.293, 18.372], [3.091, 0.945, 23.726], [0.014, 2.689, 22.836], [2.798, 9.756, 18.074], [6.928, 9.699, 22.183], [8.382, 4.457, 21.817], [2.557, 6.29, 21.9], [8.234, 9.693, 23.906], [0.013, 6.195, 22.839], [0.012, 9.693, 22.848], [6.038, 7.949, 22.807], [0.725, 4.442, 24.612], [3.925, 4.405, 21.846], [3.99, 0.985, 21.872], [9.196, 0.988, 19.912], [8.658, 4.458, 19.709], [5.647, 6.052, 18.85], [2.183, 5.054, 15.922], [9.45, 7.948, 23.548], [8.991, 7.842, 19.86], [3.093, 4.449, 23.724], [5.737, 0.632, 18.802], [1.264, 2.458, 17.84], [2.58, 9.678, 21.918], [8.112, 9.696, 20.103], [7.438, 7.966, 15.452], [3.258, 9.836, 16.087], [5.034, 9.712, 21.179], [0.725, 0.948, 24.622], [0.094, 0.906, 16.75], [9.056, 4.9, 17.73], [6.704, 0.756, 15.714], [10.135, 5.904, 20.028], [1.764, 2.694, 23.773], [0.724, 7.942, 24.62], [1.416, 10.421, 15.687], [1.641, 9.844, 19.808], [1.379, 6.374, 17.94], [4.892, 5.882, 13.907], [2.555, 2.684, 21.917], [3.08, 0.953, 20.002], [7.516, 9.681, 16.852], [3.301, 6.364, 12.522], [9.947, 2.567, 15.71], [4.038, 1.124, 15.676], [5.306, 7.391, 15.474], [0.614, 0.901, 20.692], [8.39, 1.38, 18.001], [6.578, 4.259, 19.03], [0.41, 4.196, 16.697], [8.301, 1.774, 14.548], [10.345, 8.862, 13.921], [5.908, 7.981, 19.182], [5.865, 4.214, 13.038], [4.24, 9.145, 14.406], [7.971, 4.211, 13.658], [1.55, 9.852, 10.293], [0.009, 3.93, 13.166]]}, "structure_after_r2SCAN": {"cell_angstrom": [10.5, 10.5, 30.0], "elements": "O O Si O Si Si Si O O O O Si O O O O O O O Si O Si O Si O Si Si O O Si O Si O O O O O Si O O Si O Si Si O O Si O O O O Si Si O O O Si O Si O O O O O O O O Si O Si Si O O O O O Hf O O Hf Hf Hf O O Hf O O O O O Hf O O Hf Hf Hf Hf O O O O O Hf O Hf O O O Hf O O O O O O O Hf Hf Hf Hf Hf O Hf Hf O O O O O O Hf O O Hf O O O Hf O O Hf O O O O Lu Lu O O Lu O O O Lu Lu Rb O Lu O O Rb O", "tags": "101011100100100101101010100100100100001110111010000001001110011101100010112121111111211222211212121111211221211222221111112121111111211112211111111111111111111111", "positions_angstrom": [[3.517, 1.307, 10.199], [4.858, 1.587, 7.847], [5.075, 6.962, 9.698], [4.294, 5.002, 6.925], [0.862, 3.813, 11.777], [3.295, 1.893, 11.75], [2.501, 6.081, 16.844], [9.667, 4.363, 6.33], [8.791, 8.791, 8.473], [1.729, 2.41, 11.779], [9.619, 6.216, 7.993], [8.195, 3.984, 6.95], [4.67, 6.198, 11.019], [8.882, 0.385, 5.378], [7.023, 5.058, 6.594], [10.265, 3.743, 10.514], [2.601, 3.229, 6.114], [3.437, 0.48, 12.572], [7.882, 2.606, 10.808], [2.325, 1.642, 6.215], [5.048, 2.83, 17.041], [7.65, 1.052, 6.224], [2.848, 7.452, 16.025], [9.894, 7.629, 8.729], [5.821, 2.539, 14.44], [5.708, 5.776, 7.182], [1.197, 8.036, 6.454], [9.382, 6.258, 12.714], [0.794, 8.129, 8.051], [0.125, 5.529, 6.899], [5.894, 8.347, 9.904], [8.999, 10.402, 8.479], [2.305, 1.253, 7.818], [3.829, 5.829, 17.771], [0.942, 1.291, 5.472], [7.701, 0.554, 7.776], [5.988, 5.991, 8.77], [3.509, 1.893, 8.724], [7.051, -0.003, 10.801], [7.757, 7.945, 11.615], [3.943, 9.436, 12.803], [0.524, 9.231, 5.601], [6.566, 9.01, 11.193], [5.144, 1.848, 15.763], [1.773, 5.111, 11.714], [8.339, 3.732, 8.547], [9.303, 4.897, 13.668], [3.242, 3.494, 8.734], [4.696, 9.592, 7.29], [5.389, 7.23, 6.52], [7.774, 2.646, 6.171], [4.857, 0.524, 6.589], [4.173, 8.086, 7.198], [8.135, 5.333, 10.645], [3.883, 7.493, 8.692], [3.593, 0.827, 5.606], [8.688, 3.859, 10.128], [5.504, 9.207, 12.37], [8.757, 6.698, 11.299], [1.544, 5.079, 7.559], [6.196, 0.616, 5.691], [8.68, 0.903, 12.676], [4.318, 3.053, 12.064], [9.934, 7.341, 10.326], [0.556, 6.672, 5.833], [9.333, 0.513, 9.962], [2.943, 8.422, 12.04], [10.387, 0.167, 5.958], [2.803, 8.039, 6.337], [2.924, 4.26, 7.329], [8.259, 1.036, 11.149], [10.269, 0.291, 7.569], [7.398, 6.101, 20.094], [8.247, 0.72, 21.844], [5.871, 4.253, 22.754], [4.818, 2.535, 21.245], [1.596, 5.999, 23.731], [4.828, 5.904, 21.015], [9.997, 2.875, 19.85], [1.393, 6.209, 19.925], [8.2, 6.357, 16.534], [4.521, 9.295, 18.886], [5.012, 9.067, 16.864], [8.216, 7.714, 21.826], [9.282, 0.751, 23.509], [-0.126, 10.166, 18.51], [7.467, 2.271, 20.176], [5.87, 0.752, 22.762], [8.068, 2.5, 23.856], [2.926, 7.751, 23.693], [6.759, 6.005, 22.136], [2.331, 4.276, 20.057], [2.957, 7.896, 19.946], [1.597, 9.496, 23.735], [3.814, 7.765, 21.849], [6.76, 2.502, 22.137], [1.468, 2.393, 19.8], [8.066, 5.995, 23.852], [8.581, 7.79, 17.837], [0.321, 8.037, 20.223], [8.829, -0.079, 15.673], [6.338, 5.907, 16.906], [9.283, 4.251, 23.496], [9.552, 5.49, 15.163], [6.488, 2.062, 18.263], [2.922, 0.749, 23.682], [-0.155, 2.493, 22.793], [2.649, 9.583, 18.024], [6.76, 9.503, 22.14], [8.207, 4.26, 21.768], [2.396, 6.096, 21.864], [8.065, 9.497, 23.862], [-0.156, 5.998, 22.796], [-0.156, 9.497, 22.804], [5.869, 7.753, 22.763], [0.557, 4.246, 24.569], [3.759, 4.205, 21.807], [3.828, 0.786, 21.836], [9.065, 0.811, 19.911], [8.509, 4.262, 19.661], [5.519, 5.828, 18.805], [2.037, 4.896, 15.87], [9.282, 7.751, 23.505], [8.85, 7.652, 19.845], [2.924, 4.253, 23.681], [5.719, 0.363, 18.808], [1.057, 2.277, 17.805], [2.427, 9.482, 21.882], [7.966, 9.505, 20.087], [7.266, 7.868, 15.473], [3.018, 9.668, 16.033], [4.881, 9.503, 21.13], [0.556, 0.751, 24.578], [-0.158, 0.764, 16.767], [8.944, 4.79, 17.697], [6.52, 1.003, 16.198], [9.973, 5.724, 20.015], [1.596, 2.498, 23.729], [0.555, 7.745, 24.576], [1.162, 10.249, 15.692], [1.485, 9.651, 19.757], [1.259, 6.167, 17.93], [4.778, 5.828, 13.901], [2.393, 2.488, 21.875], [2.945, 0.752, 19.948], [7.284, 9.548, 16.947], [3.233, 6.358, 12.5], [9.752, 2.45, 15.682], [3.844, 0.937, 15.581], [5.147, 7.233, 15.548], [0.485, 0.713, 20.667], [8.38, 1.244, 18.004], [6.511, 4.064, 18.923], [0.269, 4.047, 16.675], [8.076, 1.702, 14.624], [10.0, 8.869, 13.861], [5.751, 7.784, 19.026], [5.756, 4.143, 13.122], [3.991, 8.941, 14.331], [7.89, 4.125, 13.59], [1.524, 9.876, 10.249], [-0.041, 3.882, 13.145]]}, "run_times": ["melt and quench of 2 cells with the learned potential PET-MAD, 64 runs (162 atoms): 2,003 to 5,338 s each on 4 vCPUs (AMD EPYC, Intel Xeon).", "r²SCAN relaxation, 128 runs (162 atoms): 145 to 901 s each on 16 vCPUs (AMD EPYC, Intel Xeon).", "HSE06 single point, 4 runs (162 atoms): 586 to 920 s each on 16 vCPUs (AMD EPYC, Intel Xeon)."]}